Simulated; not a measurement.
{"formula": "Cs2SnBr6", "space_group": "Fm-3m", "property": "relaxed structure and ground state", "method": {"name": "optB88-vdW", "program": "VASP 6.6.1", "in_general": "The crystal is relaxed with density functional theory in VASP, a plane-wave PAW code, using optB88-vdW, a nonlocal van der Waals functional, with spin. DFT starts from a learned potential's guess (PET-MAD or PET-OMat) where that lies near the starting structure, and from the starting structure too where the guess goes far. A few collinear magnetic orders are tried wherever a moment survives, and the relaxation keeps the starting symmetry unless such an order lowers it. All this is at 0 K, for perfectly ordered crystals, without zero-point energy, spin–orbit coupling or a Hubbard U. VASP gives the energies, forces and stresses, and our own optimiser moves the atoms and the cell, with the stress corrected for the finite cutoff."}, "values": {"volume_Å3_per_atom": 35.36, "density_g_per_cm3": 4.51, "formation_energy_eV_per_atom": -1.326, "band_gap_eV": 0.99, "least_direct_gap_eV": 0.99, "magnetic_order": "none"}, "structure": {"cell": {"a": 10.838}, "sites": [["Cs", "8c", 0.25, 0.25, 0.25], ["Sn", "4a", 0, 0, 0], ["Br", "24e", 0.2455, 0, 0]], "relaxed_in": "optB88-vdW", "starting_structure": "a calculated one from the Materials Project", "before_relaxation": {"space_group": "Fm-3m", "cell": {"a": 10.986}, "sites": [["Cs", "8c", 0.25, 0.25, 0.25], ["Sn", "4a", 0, 0, 0], ["Br", "24e", 0.2394, 0, 0]]}}, "notes_on_the_results": {"notes": ["Relaxed Cs₂SnBr₆: space group Fm-3m, 9 atoms in the primitive cell, 35.36 Å³ per atom, 4.51 g/cm³", "Neighbours: Cs has 12 Br at 3.83 Å [CsBr₁₂ cuboctahedron]. Sn has 6 Br at 2.66 Å [SnBr₆ octahedron]. Br has 1 Sn at 2.66 Å and 4 Cs at 3.83 Å.", "Formation energy: −1.326 eV per atom, from bcc Cs (space group Im-3m), grey Sn (space group Fd-3m) and solid Br₂ (space group Cmce).", "Magnetism: no moments survive from a start with parallel spins.", "Band gap (optB88-vdW): 0.99 eV, direct, at Γ."]}, "run_times": {"this_calculation": ["VASP, optB88-vdW single point (9 atoms, 16 k-points, spin-polarised, light settings): 43 s on 16 vCPUs (AMD EPYC).", "The learned potential PET-OMat, finite-difference Hessian to precondition DFT's relaxation, 3 runs (9 atoms): 10 to 13 s each on 4 vCPUs (AMD EPYC), summing to 35 s.", "VASP, optB88-vdW relaxation, 3 runs (9 atoms): from 99 s (3×3×3 k-mesh, 3 steps) to 2.3 min (16 k-points, 5 steps) on 16 vCPUs (AMD EPYC), summing to 5.8 min.", "VASP, optB88-vdW single point with band energies (9 atoms, 4×4×4 k-mesh, bands at 34 k-points): 79 s on 16 vCPUs (AMD EPYC).", "Together these used 2.1 vCPU-hours."]}}